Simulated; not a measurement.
{"formula": "Li8TiO6", "space_group": "P6_3cm", "property": "refractive index and optical absorption", "method": {"name": "r²SCAN by independent particles, moved to HSE06's gap, without excitons, local fields, phonons or spin–orbit coupling", "program": "dft", "known_error": "In our tests on 54 crystals with direct gaps over 1.2 eV, it missed the refractive index measured below the gap by 3% on average, while Abbe numbers were about a quarter too high, and absorption near the edge was often only half the measured."}, "notes": ["The onsets share the error of HSE06's gap. In our tests on 35 oxides of early transition metals to which it gave over 4 eV, HSE06's gap was always wider than the measured one, mostly an edge of absorption, by 1.0 eV on average.", "The remaining notes are on the crystal's structure and ground state.", "In a wide-gap oxide of Ti, V, Nb, Ta, Mo or W, the gap in r²SCAN is typically 0 to 15% below the measured edge of absorption, by our tests."], "structure": {"cell": {"a": 5.523, "c": 10.72}, "sites": [["Li", "4b", "1/3", "2/3", 0], ["Li", "6c", 0.3148, 0, 0.1385], ["Li", "6c", 0.4005, 0, 0.7784], ["Ti", "2a", 0, 0, 0.4099], ["O", "2a", 0, 0, 0.238], ["O", "4b", "1/3", "2/3", 0.1908], ["O", "6c", 0.3142, 0, 0.9571]], "relaxed_in": "r²SCAN", "starting_structure": "a calculated one from the Materials Project"}, "values": {"refractive_index_at_long_wavelengths": 1.7, "electronic_permittivity": 2.9, "refractive_index_at_589_nm": 1.73, "refractive_index_at_589_nm_by_polarisation": {"across c": 1.73, "along c": 1.72}, "birefringence_at_long_wavelengths": 0.004, "birefringence_at_589_nm": 0.004, "abbe_number": 43, "onset_of_direct_absorption_at_1_per_μm_eV": 6.01, "onset_above_band_gap_eV": 0.05, "onset_of_direct_absorption_at_10_per_μm_eV": 6.18, "direct_absorption_at_589_nm_per_μm": 0, "efficiency_of_an_ideal_solar_cell_0.5_μm_thick_by_direct_absorption_percent": 0.0}, "ground_state": {"method": "r²SCAN", "program": "dft", "energy_above_hull_meV_per_atom": 9, "magnetic_order": "none"}, "notes_on_the_results": {"notes": ["Every transition is moved up by 1.30 eV, which makes the least direct gap 6.01 eV, as in HSE06. The band gap in HSE06 is 5.96 eV, and without phonons nothing is absorbed between the two.", "The transition across r²SCAN's least direct gap, at M, is forbidden or nearly so: its Kane energy 2|p|²/m is under 0.01 eV. The first transition at that point whose mean Kane energy is 1 eV or more lies 1.62 eV higher.", "The polarisations' onsets lie close together: their spread, from where one reaches 1 per μm to where all do, is 0.03 eV.", "Up to 13 eV, the mean ε₂, smoothed by 0.1 eV, has peaks of 0.77 at 6.3 eV, 4.1 at 7.7 eV and 5.5 at 9.0 eV."]}, "run_times": {"this_property": ["HSE06 single point with band energies (30 atoms, 32 k-points, bands at 2 k-points): 23 s on 16 vCPUs (AMD EPYC 9R45).", "r²SCAN single point with independent-particle optics (30 atoms, 75 k-points, 153 bands, k·p interpolation between the k-points): 66 s on 4 vCPUs (Intel Xeon).", "r²SCAN single point with independent-particle optics (30 atoms, 75 k-points, 1 k-point for the optics, 59 empty bands): 32 s on 4 vCPUs (Intel Xeon).", "Together these used 13 vCPU-minutes."]}}